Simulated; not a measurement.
{"formula": "FePd3", "space_group": "I4/mmm", "property": "magnetic ground state among collinear orders", "method": {"name": "r²SCAN", "program": "dft", "known_error": "On metals of V to Ni other than oxides and halides in our tests, it told rightly whether a magnet has a net moment or is an antiferromagnet in 82 of 96, made strong magnets' net moments 14% too large on average, and gave moments to 13 of 22 that have no magnetic order. Its competing phases and elements may have used any of our builds. Put on one zero, their energies agreed within 0.13 meV per atom in nine of ten, but about one magnetic run in fifty ended in another state."}, "notes": ["The moments are spins alone, and a site's is that within a sphere whose radius is about 0.4 of its atom's shortest bond.", "A label such as Pd1 counts that element's sites, in the structure's order.", "Moments that are too large can reverse the polarisation's sign, as they do in iron.", "In our tests r²SCAN made most magnetic metals' net moments too large, a few by over half. A weak moment can be several times too large, and even a large one may not be real."], "caution": "Some of these results are doubtful; see the notes after them.", "structure": {"cell": {"a": 3.873, "c": 15.351}, "sites": [["Fe", "4e", 0, 0, 0.1267], ["Pd", "4c", 0, 0.5, 0], ["Pd", "4d", 0, 0.5, 0.25], ["Pd", "4e", 0, 0, 0.3755]], "relaxed_in": "r²SCAN", "starting_structure": "a calculated one from the Alexandria database"}, "values": {"magnetic_order": "ferromagnetic", "kind_of_order_is_decided_in_this_method": true, "net_moment_μB_per_formula_unit": 4.39, "magnetisation_T": 0.89, "site_moments_μB": {"Fe": 3.56, "Pd1": 0.34, "Pd2": 0.36, "Pd3": 0.29}, "spin_polarisation_at_fermi_level_percent": -57, "list_of_orders": [{"order": "parallel spins", "energy_meV_per_magnetic_atom": 0}, {"order": "spins opposed in none of the Fe–Fe pairs at 3.87 Å, all at 3.89 Å and none at 4.67 Å", "energy_meV_per_magnetic_atom": 38}, {"order": "spins opposed in half of the Fe–Fe pairs at 3.87 Å, none at 3.89 Å and 1/4 at 4.67 Å", "energy_meV_per_magnetic_atom": 86}, {"order": "spins opposed in none of the Fe–Fe pairs at 3.87 Å, none at 3.89 Å and all at 4.67 Å", "energy_meV_per_magnetic_atom": 92}, {"order": "spins opposed in all of the Fe–Fe pairs at 3.87 Å, none at 3.89 Å and half at 4.67 Å", "energy_meV_per_magnetic_atom": 155}]}, "measured": ["Measured on FePd3 (Cu3Au (L1_2) type, ordered, Pm-3m): ordered moment 3 μB (for Fe, extrapolated to 0 K, neutron diffraction and magnetization).", "Measured on FePd3 (Cu3Au type, Pm-3m): ordered moment 2.7 μB (for Fe).", "Measured on FePd3 (Pm-3m): saturation moment per atom 1.147 μB (experimental moment per unit cell).", "Measured on Pd3Fe (Cu3Au type, Pm-3m): saturation moment per atom 1.1 μB (polycrystal, atomically ordered, extrapolated to 0 K, magnetisation).", "Measured on Pd3Fe (phase not stated): saturation moment per atom 1.09 μB (atomically ordered, extrapolated to 0 K and infinite field, magnetic induction).", "Measured on FePd3 (Cu3Au type, Pm-3m): saturation moment per atom 1.06 μB (300 K)."], "ground_state": {"method": "r²SCAN", "program": "dft", "energy_above_hull_meV_per_atom": 0}, "notes_on_the_results": {"notes": ["By their coarse meshes of k-points, the list's energies can be several meV off.", "The polarisation is averaged over about 0.1 eV, and is negative since it favours the minority spin.", "This is the lowest state found from 11 collinear starts. The list's distances and energies, per Fe, are from rougher runs with fewer k-points, on the structure relaxed from parallel spins. With the two compared states relaxed and with the full k-points, the best other state lies 35 meV per Fe higher. The list leaves out further states, from +107 up."]}}